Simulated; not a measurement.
{"material": "A free film of polar orthorhombic (Pmn2₁) HfO2 with (101) faces, 6 layers of cations thick, at its crystal's own lattice, with 2 × (H2O taken up) on each face of the cell", "series": ["A free film of HfO2 with faces that come from the fluorite cube's {100}, 6 layers of cations thick, at its crystal's own lattice, with 2 × (H2O taken up) on each face of the cell. What changes is the phase and its face.", "A free film of polar orthorhombic (Pmn2₁) HfO2 with (101) faces, 6 layers of cations thick, at its crystal's own lattice, with both faces ended alike. What changes is the ending.", "A free film of polar orthorhombic (Pmn2₁) HfO2 with (101) faces, 6 layers of cations thick, at its crystal's own lattice, with n × (H2O taken up) on each face of the cell. What changes is the number n."], "method": "Plane-wave PAW DFT in VASP 6.6.1, with static nuclei and a 600 eV cutoff, on a neutral periodic film of Hf12O28H8 with 14 Å of vacuum and a dipole correction. It was cut from the crystal's r²SCAN+rVV10 structure (indexed on a cell of 3.406, 5.131 and 3.787 Å at 90.0°, 90.0° and 90.0°), with a face of 5.093 × 5.131 Å at 90.0°. Energies are on a 2×2 k-mesh that is shifted off Γ. Levels are on a 2×2 one with Γ, which can miss a band's edge, and so are HSE06's energies, as differences from r²SCAN+rVV10's. One-shot HSE06 is HSE06's energy and levels on r²SCAN+rVV10's orbitals, without self-consistency. There is no vibrational energy, substrate or electrode. The learned potential PET-MAD, with an electrostatic term of ours, relaxed 1086 arrangements of a face on 1 cut of the crystal, with the inside held, and then 80 whole films. With its steps, r²SCAN+rVV10 relaxed 6 structures, and this is the lowest. The others ended +0.03, +0.10, +0.10, +0.10 and +0.14 eV from it. One that only DFT keeps may have little or no barrier against leaving its phase. No larger cell was searched, and no other phase unless the film fell into it. Every atom was free, with no symmetry. The other functionals' values are single points on that structure and on its crystal's. By our own marks, a film keeps its phase if at most a twentieth of its middle layers' bonds break, as few are new, and as vectors they lie within 0.35 Å of the crystal's on average. A bond that moves by over 1.2 Å counts as broken.", "known_errors": ["r²SCAN+rVV10's adsorption energies of water, with no vibrations, against 10 heats measured on oxides' powders: 39% off on average (our mark is 25%), and 10 are too large in size; the changes between them are 59% off (mark 50%), and 26 of 33 go the right way. This missed our marks.", "r²SCAN+rVV10's adsorption energies of water and ammonia, with no vibrations, against 6 from thermal desorption off single faces of TiO2 and MgO: 24% off on average (our mark is 25%), and 5 are too large in size; the changes between them are 40% off (mark 50%), and 6 of 6 go the right way. This met our marks.", "r²SCAN+rVV10's surface energies with water, against 7 measured on powders: 62% off on average (our mark is 25%), and 0 are too large in size; the changes between them are 92% off (mark 50%), and 13 of 17 go the right way. This missed our marks.", "The crystals' ionisation energies in HSE06, one-shot or self-consistent, against 9 from photoemission on oxides and GaN: 7% off on average (our mark is 10%), and 3 are too large in size; the changes between them are 71% off (mark 50%), and 24 of 27 go the right way. This missed our marks.", "A search with twice the effort, from another seed, found a lower form, by over 0.02 J/m², in 3 of 34 films with an ending or moved ions that keep their phase. The largest gain was 0.09 J/m², or 8% of their mean surface energy.", "The records give the forms so found, but a film with no such start may have missed as much.", "With hydrogen on the faces, the levels depend on which of several nearly tied arrangements is lowest. In 33 of our first 94 watered films with several forms, those within 0.1 eV of each other differed by over 0.5 eV in the vacuum's step, and by up to 1.9 eV, or 30% of an ionisation energy.", "In PBEsol, Quantum ESPRESSO's energies for each area differ from VASP's by 1.1% on average, in 82 of our bare films.", "On average over the 348 of our bare HfO2 films that had both, one-shot HSE06 differs from self-consistent HSE06 by 0.3% in the energy for each area, +0.05 eV (+0.6%) in the ionisation energy and +0.13 eV (+2.5%) in the gap.", "Another code, our DFT code, with its own PAW files, puts the polar, antipolar and tetragonal crystals' r²SCAN+rVV10 energies over the monoclinic's within 2.1 meV per cation of VASP's, and within 3.5%."], "doubts": ["Some of these results are doubtful; see the notes after them."], "thickness_at_the_crystal's_density_nm": 1.52, "r²SCAN+rVV10_phase": "Of the 42 bonds that its middle has as cut, it has broken 4, and it has made 2 new. As vectors they lie 0.55 Å from the crystal's. The coordination there is 6.8. So it has left its phase, as it was cut. Of the compound's crystals that we calculated, each turned and strained to fit, the nearest to its middle is polar orthorhombic (Pca2₁), with the atoms a root-mean-square 0.02 Å off, and the next is rhombohedral (R3), at 0.31 Å.", "energies": {"about": "The film's energy over that of its crystal and the gases, for the area of its two faces, so it's their mean. The cell takes up 4 H2O, as free molecules at 0 K.", "excess_energy_J_per_m2": {"r²SCAN+rVV10": -0.273, "r²SCAN": -0.308, "PBEsol": -0.35, "LDA": -0.686, "one-shot HSE06": -0.199, "HSE06": -0.201}, "the_compound's_usual_phase": "monoclinic (P2₁/c)", "the_film's_energy_over_that_phase's_crystal_and_the_gases_meV_per_cation": {"r²SCAN+rVV10": 35.8, "r²SCAN": 41.4, "PBEsol": 19.9, "LDA": -85.5, "one-shot HSE06": 82.0, "HSE06": 80.9}, "its_own_crystal's_part_of_that_meV_per_cation": {"r²SCAN+rVV10": 109.9, "r²SCAN": 125.0, "PBEsol": 115.1, "LDA": 101.0, "one-shot HSE06": 136.2, "HSE06": 135.6}, "coverage": "7.65 × (H2O taken up) per nm²", "energy_of_the_change_from_the_bare_film_eV": {"for": "each (H2O taken up)", "r²SCAN+rVV10": -1.547, "r²SCAN": -1.315, "PBEsol": -1.327, "LDA": -1.871, "one-shot HSE06": -1.065, "HSE06": -1.064, "methods_agree_on_the_sign": "yes"}}, "r²SCAN+rVV10_stress": {"about": "The film's stress beyond its crystal's, as the mean of its two faces. It's positive where a face would shrink, and x is along the cell's first axis.", "excess_stress_N_per_m": {"xx": -0.53, "yy": -5.55, "xy": 0.0}}, "r²SCAN+rVV10_polarisation": {"the_crystal's_bound_charge_by_formal_charges": "0.66 e on each face of the cell (41 μC/cm²), positive on the top"}, "levels_eV": {"the_top's_vacuum_over_the_bottom's": {"r²SCAN+rVV10": 0.1, "r²SCAN": 0.1, "PBEsol": 0.09, "LDA": 0.09, "HSE06": 0.08}, "about_the_edges": "Against the vacuum beside each face. The film's own edges are its last filled and first empty levels, wherever in the film they lie.", "the_film's_own_edges": {"r²SCAN+rVV10": {"top": {"ionisation_energy": 7.1, "electron_affinity": 2.19}, "bottom": {"ionisation_energy": 7.01, "electron_affinity": 2.09}, "gap": 4.91}, "one-shot HSE06": {"top": {"ionisation_energy": 7.96, "electron_affinity": 1.69}, "bottom": {"ionisation_energy": 7.86, "electron_affinity": 1.6}, "gap": 6.26}, "HSE06": {"top": {"ionisation_energy": 7.94, "electron_affinity": 1.81}, "bottom": {"ionisation_energy": 7.86, "electron_affinity": 1.73}, "gap": 6.13}}}, "r²SCAN+rVV10_structure": {"about": "Coordinations are Hoppe's effective ones, with their weighted bond lengths. An anion's charge is Bader's, with its hydrogens'. A face's anions are those down to 1.2 Å under its outer layer of cations.", "space_group_within_0.05_A": "Pc", "its_cut_leaves_two_like_faces": false, "the_crystal": {"coordination": 6.7, "bond_A": 2.128, "bader_charge_e": 2.66, "anions": ["4 O on 3 cations at 2.09 Å, -1.31 e", "4 O on 4 cations at 2.19 Å, -1.34 e"]}, "layers_of_cations_from_the_top": {"coordination": [6.8, 6.8, 6.8, 6.8, 6.8, 6.8], "bond_A": [2.116, 2.13, 2.129, 2.13, 2.128, 2.121], "bader_charge_e": [2.66, 2.66, 2.66, 2.66, 2.66, 2.66]}, "spacings_between_them_A": [2.328, 2.695, 2.337, 2.693, 2.31], "their_changes_from_the_crystal's_percent": [-8.1, 6.4, -7.7, 6.4, -8.8], "each_face's_anions_and_any_foreign_ones_inside": {"top": ["2 O on 4 cations at 2.16 Å, -1.34 e", "2 OH on 1 cation at 1.99 Å, -0.66 e", "2 OH on 2 cations at 2.13 Å, -0.67 e"], "bottom": ["2 O on 4 cations at 2.17 Å, -1.34 e", "2 OH on 1 cation at 2.04 Å, -0.65 e", "2 OH on 2 cations at 2.10 Å, -0.67 e"]}, "cell_A": [[5.093, 0.0, 0.0], [0.0, 5.131, 0.0], [0.0, 0.0, 30.7]], "fractional_positions": {"H": "0.3289 0.5522 0.7721; 0.8286 0.4407 0.7721; 0.7049 0.8374 0.7642; 0.2041 0.1568 0.7641; 0.5495 0.2176 0.2565; 0.0497 0.7735 0.2565; 0.7289 0.9262 0.2279; 0.2290 0.0653 0.2279", "O": "0.1564 0.6176 0.7638; 0.6562 0.3748 0.7638; 0.7316 0.8711 0.7338; 0.2314 0.1217 0.7337; 0.8538 0.5036 0.6738; 0.3538 0.4889 0.6738; 0.8560 0.0031 0.6604; 0.3560 0.9893 0.6603; 0.2406 0.6158 0.5972; 0.7406 0.3764 0.5972; 0.2397 0.1152 0.5730; 0.7397 0.8769 0.5730; 0.3504 0.4841 0.5100; 0.8504 0.5077 0.5100; 0.8500 0.0071 0.4963; 0.3501 0.9847 0.4963; 0.2329 0.6180 0.4339; 0.7328 0.3735 0.4339; 0.7338 0.8738 0.4086; 0.2337 0.1175 0.4086; 0.3519 0.5019 0.3473; 0.8519 0.4894 0.3473; 0.8558 0.0102 0.3320; 0.3558 0.9811 0.3320; 0.9864 0.6173 0.2728; 0.4864 0.3740 0.2728; 0.5714 0.9140 0.2454; 0.0715 0.0773 0.2454", "Hf": "0.1055 0.7720 0.7049; 0.6054 0.2205 0.7048; 0.6042 0.7155 0.6290; 0.1042 0.2768 0.6290; 0.6020 0.2140 0.5412; 0.1020 0.7780 0.5412; 0.5999 0.7131 0.4651; 0.1000 0.2786 0.4651; 0.6008 0.2126 0.3774; 0.1008 0.7787 0.3774; 0.6157 0.7117 0.3021; 0.1157 0.2796 0.3021"}}, "notes_on_the_results": {"doubts": ["This film has left the phase that it was cut from, so its values are those of what it became, and its energy for each area isn't that phase's surface energy. ", "The bare film leaves this phase, so the energy of the change from it includes that, and is only rough. "]}, "run_times": ["a search of the faces with the learned potential PET-MAD, 5 runs (36 to 48 atoms): 323 to 720 s each on 16 vCPUs (AMD EPYC).", "relaxations with the learned potential PET-MAD (48 atoms): 53 s on 8 vCPUs (AMD EPYC).", "a film's PBEsol single point in Quantum ESPRESSO (36 atoms): 376 s on 16 vCPUs (AMD EPYC).", "a crystal's PBEsol single point in Quantum ESPRESSO (12 atoms): 62 s on 8 vCPUs (Intel Xeon)."]}